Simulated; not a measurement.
{"formula": "KGe3SbO9", "space_group": "P-6c2", "property": "electric field gradients and quadrupole couplings", "method": {"name": "r²SCAN", "program": "dft", "known_error": "In our tests on 74 crystals, 83 quadrupole couplings of various elements lay typically 10% from the measured ones, and within 25% four times in five, though small ones can be far off."}, "notes": ["The gradients are for atoms at rest. Vzz is the tensor's principal value of largest size. A coupling is the size of eQVzz/h, for the isotope's tabulated quadrupole moment Q (Stone, IAEA, INDC(NDS)-0833, 2021). A site's number counts its element's sites in the structure's order.", "Spin–orbit coupling is left out, which can move the gradients at and beside Sb. In our tests it moved some heavy elements' by next to nothing, and Bi's in Bi₂Se₃ by over half.", "The remaining notes are on the crystal's structure and ground state.", "The gap in r²SCAN is typically 20 to 30% too narrow, by our tests."], "values": {"sites": {"K": {"Vzz_1e21_V_per_m2": 2.05, "asymmetry": 0.0, "isotope": "39K", "quadrupole_coupling_size_MHz": 2.99, "highest_NQR_line_MHz": 1.5}, "Ge": {"Vzz_1e21_V_per_m2": 5.11, "asymmetry": 0.21, "isotope": "73Ge", "quadrupole_coupling_size_MHz": 24.2, "highest_NQR_line_MHz": 4.02}, "Sb": {"Vzz_1e21_V_per_m2": -2.77, "asymmetry": 0.0, "Vzz_axis": "along c", "isotope": "121Sb", "quadrupole_coupling_size_MHz": 36.4, "highest_NQR_line_MHz": 10.9}, "O1": {"Vzz_1e21_V_per_m2": 11.9, "asymmetry": 0.59, "isotope": "17O", "quadrupole_coupling_size_MHz": 7.36, "highest_NQR_line_MHz": 2.08}, "O2": {"Vzz_1e21_V_per_m2": 12.1, "asymmetry": 0.54, "isotope": "17O", "quadrupole_coupling_size_MHz": 7.49, "highest_NQR_line_MHz": 2.14}}}, "structure": {"cell": {"a": 6.965, "c": 10.084}, "sites": [["K", "2a", 0, 0, 0], ["Ge", "6k", 0.4529, 0.0399, 0.25], ["Sb", "2c", "1/3", "2/3", 0], ["O", "6k", 0.3989, 0.2616, 0.25], ["O", "12l", 0.1061, 0.424, 0.108]], "relaxed_in": "r²SCAN", "starting_structure": "a calculated one from the Open Quantum Materials Database"}, "ground_state": {"method": "r²SCAN", "program": "dft", "energy_above_hull_meV_per_atom": 19, "magnetic_order": "none"}, "notes_on_the_results": {"notes": ["By Löwdin's projections, Sb's p orbital along the axis of Vzz holds 0.59 electrons, and the two across it 0.56 each on average. These counts move charge from anions to cations, so they compare only between sites with like neighbours, and to about 0.03 electron. In our tests an imbalance of under 0.2 electron followed the gradient poorly."]}, "run_times": {"this_property": ["r²SCAN single point with electric field gradients (28 atoms, 108 k-points): 55 s on 4 vCPUs (Intel Xeon).", "r²SCAN single point (28 atoms, 108 k-points): 2.2 min on 4 vCPUs (Intel Xeon).", "Together these used 12 vCPU-minutes."]}}